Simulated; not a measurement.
{"formula": "WCo2RuP4", "space_group": "P-6m2", "property": "plasma frequency and Fermi velocity", "method": {"name": "r²SCAN", "program": "The DFT code and BoltzTraP2 26.3.1", "known_error": "In our tests on 28 metals, its plasma frequencies missed the measured ones by 13% in the median and were mostly too high, most of all in the magnets Fe and FeSn, at 1.7 and 2.6 times the measured."}, "notes": ["BoltzTraP2 interpolated the bands from 400 irreducible k-points. The sums over the Fermi surface are at 300 K, without spin–orbit coupling. The plasma frequency is Drude's, unscreened. All electrons are taken to have one mean free path λ, which isn't calculated. Correlations that make electrons heavier are left out.", "The remaining notes are on the crystal's structure and ground state.", "r²SCAN puts the magnetic metals Cr, Fe and Co too low in energy beside many of their compounds, so one that has been made can seem unstable, most of all where that element is among its competing phases."], "structure": {"cell": {"a": 3.332, "c": 10.761}, "sites": [["W", "1a", 0, 0, 0], ["Co", "2g", 0, 0, 0.2577], ["Ru", "1b", 0, 0, 0.5], ["P", "2h", "1/3", "2/3", 0.1444], ["P", "2i", "2/3", "1/3", 0.3648]], "relaxed_in": "r²SCAN", "starting_structure": "a calculated one from the Open Quantum Materials Database"}, "values": {"plasma_frequency_eV": 3.48, "rms_fermi_velocity_1e5_m_per_s": 3.78, "resistivity_times_mean_free_path_1e-16_ohm_m2": 16.7, "lowest_plasma_frequency_eV": 1.99, "highest_plasma_frequency_eV": 4.02, "resistivity_times_mean_free_path_along_best_axis_1e-16_ohm_m2": 12.7, "resistivity_times_mean_free_path_along_worst_axis_1e-16_ohm_m2": 45.3}, "ground_state": {"method": "r²SCAN", "program": "dft", "energy_above_hull_meV_per_atom": 73, "magnetic_order": "none"}, "notes_on_the_results": {"notes": ["The plasma frequency is 4.02 eV in the ab plane and 1.99 along c, with a root mean square of 3.48. On their own k-mesh, these sums have 0.42 states per eV and atom at the Fermi level.", "The resistivity times λ is 12.7 × 10⁻¹⁶ Ω m² in the ab plane and 45.3 along c, with a harmonic mean of 16.7."]}, "run_times": {"this_property": ["r²SCAN single point with band energies, 2 runs (8 atoms, 576 k-points): 16 s (bands at 72 k-points) and 21 s (bands at 176 k-points) on 4 vCPUs (AMD EPYC).", "r²SCAN single point with band energies, 3 runs (8 atoms, 576 k-points): from 11 s (bands at 400 k-points) to 13 s (bands at 320 k-points) on 16 vCPUs (AMD EPYC), summing to 37 s.", "BoltzTraP2, band interpolation and Boltzmann transport, 3 runs (8 atoms, 4 bands): from 4 s (72 irreducible k-points) to 6 s (400 irreducible k-points) on 4 vCPUs (AMD EPYC), summing to 14 s.", "Together these used 13 vCPU-minutes."]}}